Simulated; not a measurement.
{"formula": "TaVCo2Sn2", "space_group": "Pm", "property": "band gap", "method": {"name": "HSE06, without phonons or spin–orbit coupling, but for the values that name the coupling", "program": "dft", "known_error": "In our tests on eight compounds of Cr, Fe, Co or Ni without moments, HSE06's gap was always wider than the measured one, by 0.5 to 2.3 eV, about as much as it lay above plain r²SCAN's."}, "notes": ["The change that spin–orbit coupling makes to the gap is from HSE06 made self-consistent with it.", "Coordinates of k are in the reciprocal axes of the conventional cell.", "The remaining notes are on the crystal's structure and ground state.", "r²SCAN puts the magnetic metals Cr, Fe and Co too low in energy beside many of their compounds, so one that has been made can seem unstable, most of all where that element is among its competing phases."], "structure": {"cell": {"a": 8.264, "b": 4.138, "c": 12.399, "beta": 109.48}, "sites": [["Ta", "1a", 0, 0, 0], ["Ta", "1a", 0.2499, 0, 0.4986], ["Ta", "1a", 0.5015, 0, 0.0013], ["Ta", "1b", 0.1244, 0.5, 0.7484], ["V", "1a", 0.7506, 0, 0.5003], ["V", "1b", 0.3761, 0.5, 0.2515], ["V", "1b", 0.6264, 0.5, 0.7505], ["V", "1b", 0.8757, 0.5, 0.25], ["Co", "1a", 0.0584, 0, 0.6222], ["Co", "1a", 0.3155, 0, 0.1282], ["Co", "1a", 0.565, 0, 0.6241], ["Co", "1a", 0.8138, 0, 0.1286], ["Co", "1b", 0.1881, 0.5, 0.3726], ["Co", "1b", 0.4403, 0.5, 0.8738], ["Co", "1b", 0.6861, 0.5, 0.3746], ["Co", "1b", 0.9342, 0.5, 0.8737], ["Sn", "1a", 0.1256, 0, 0.2498], ["Sn", "1a", 0.3798, 0, 0.7487], ["Sn", "1a", 0.6273, 0, 0.2542], ["Sn", "1a", 0.8697, 0, 0.7475], ["Sn", "1b", 0.2518, 0.5, 0.0027], ["Sn", "1b", 0.5053, 0.5, 0.5003], ["Sn", "1b", 0.7513, 0.5, 0.002], ["Sn", "1b", 0.9936, 0.5, 0.4955]], "relaxed_in": "r²SCAN", "starting_structure": "a calculated one from the Open Quantum Materials Database"}, "values": {"band_gap_eV": 1.3, "gap_type": "indirect", "valence_top_at": "zone-boundary point k = (0, 0.5, 0)", "conduction_bottom_at": "zone-boundary point k = (0, 0.5, 0.5)", "least_direct_gap_eV": 1.42, "least_direct_gap_at": "zone-boundary point k = (0, 0.5, 0.5)", "band_gap_with_spin_orbit_eV": 1.28, "least_direct_gap_with_spin_orbit_eV": 1.4}, "ground_state": {"method": "r²SCAN", "program": "dft", "energy_above_hull_meV_per_atom": 15, "band_gap_eV": 0.93, "band_gap_with_spin_orbit_eV": 0.93, "magnetic_order": "none"}, "notes_on_the_results": {"notes": ["At their nearest, the two edges' k-points lie 0.27 Å⁻¹ apart."]}, "run_times": {"this_property": ["HSE06 single point with band energies (24 atoms, 50 k-points, bands at 7 k-points): 1.7 min on 32 vCPUs (AMD EPYC).", "HSE06 single point with band energies (24 atoms, 12 k-points, bands at 1 k-point): 31 s on 16 vCPUs (AMD EPYC).", "HSE06+SOC single point with band energies (24 atoms, 12 k-points, bands at 1 k-point): 2.4 min on 32 vCPUs (AMD EPYC).", "Together these used 2.3 vCPU-hours."]}}